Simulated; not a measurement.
{"series": "The ions of M(CO)2(N2), in the gas", "what_changes": "the central atom, M", "about": "These values are gathered from the members' own records, and the series may have further members that aren't given here. A pair of members is compared in the methods that have both. The methods disagree on it if two put it in opposite orders, each by more than any stated margin, and it's otherwise too close to tell if one is within that margin. Signs are counted likewise. A percentage is null where the mean size is within the margin. Agreement between methods doesn't show that they're right.", "quantities": [{"quantity": "the vertical ionisation energy, in eV", "methods_and_checks": ["Single points in PySCF, in a triple-zeta basis with diffuse functions (quadruple zeta for CCSD(T)), on ωB97X-D3(BJ) structures, with a shared spin–orbit shift and, unless the value is vertical, zero-point energy. A member may never have been made. The check that follows covers only the members that are marked as within it. On 24 measured vertical ionisation energies of transition metals' compounds (d⁰ and d¹⁰ halides and oxides, metallocenes and two carbonyls), ωB97M-V is off by a mean of 0.22 eV (2.3%), which passes the limit of 5% that was set beforehand, as do its trends."], "members": [{"member": "Mo(CO)2(N2)", "note": "It's within the check.", "ωB97M-V": 7.54, "PBE0-D3(BJ)": 7.81, "r²SCAN-D4": 7.9, "B2GP-PLYP-D3(BJ)": 7.96, "CCSD(T)": 7.79}, {"member": "W(CO)2(N2)", "ωB97M-V": 7.47, "PBE0-D3(BJ)": 7.76, "r²SCAN-D4": 7.83, "B2GP-PLYP-D3(BJ)": 7.89, "CCSD(T)": 7.75}, {"member": "Ru(CO)2(N2)", "ωB97M-V": 7.21, "PBE0-D3(BJ)": 7.38, "r²SCAN-D4": 7.52, "B2GP-PLYP-D3(BJ)": 7.69, "CCSD(T)": 7.49}, {"member": "Ni(CO)2(N2)", "note": "ωB97M-V is 0.54 eV from CCSD(T) for this value, so the main value is unsure. CCSD(T) is unsure, since its triples move it by 1.01 eV for this value. Its own record has more doubts.", "ωB97M-V": 7.83, "PBE0-D3(BJ)": 8.05, "r²SCAN-D4": 8.65, "CCSD(T)": 8.38}]}, {"quantity": "the adiabatic ionisation energy, in eV", "methods_and_checks": ["Single points in PySCF, in a triple-zeta basis with diffuse functions (quadruple zeta for CCSD(T)), on ωB97X-D3(BJ) structures, with a shared spin–orbit shift and, unless the value is vertical, zero-point energy. A member may never have been made. Each ion has the lowest form that any start reached. Other isomers weren't searched for, and may lie lower. The check that follows covers only the members that are marked as within it. On 23 measured adiabatic ionisation energies of transition metals' compounds (small oxides, carbonyls, Cp compounds and three monofluorides), ωB97M-V is off by a mean of 0.22 eV (2.9%), which passes the limit of 5% that was set beforehand, as do its trends."], "members": [{"member": "Mo(CO)2(N2)", "note": "The methods disagree on the spin of Mo(CO)2(N2)⁺: the doublet is lower in r²SCAN-D4, by up to 0.04 eV. The relaxed Mo(CO)2(N2)⁺ is taken as the quartet in every method. ωB97M-V is 0.39 eV from CCSD(T) for this value, so the main value is unsure. Its own record has more doubts.", "ωB97M-V": 7.08, "PBE0-D3(BJ)": 7.58, "r²SCAN-D4": 7.87, "B2GP-PLYP-D3(BJ)": 7.78, "CCSD(T)": 7.48}, {"member": "W(CO)2(N2)", "note": "ωB97M-V is 0.41 eV from CCSD(T) for this value, so the main value is unsure. CCSD(T) is unsure, since its triples move it by 0.64 eV for this value.", "ωB97M-V": 7.19, "PBE0-D3(BJ)": 7.7, "r²SCAN-D4": 7.93, "B2GP-PLYP-D3(BJ)": 7.9, "CCSD(T)": 7.6}, {"member": "Ru(CO)2(N2)", "note": "ωB97M-V is 0.40 eV from CCSD(T) for this value, so the main value is unsure.", "ωB97M-V": 7.01, "PBE0-D3(BJ)": 7.3, "r²SCAN-D4": 7.49, "B2GP-PLYP-D3(BJ)": 7.65, "CCSD(T)": 7.41}, {"member": "Ni(CO)2(N2)", "note": "ωB97M-V is 0.69 eV from CCSD(T) for this value, so the main value is unsure. CCSD(T) is unsure, since its triples move it by 1.25 eV for this value. Its own record has more doubts.", "ωB97M-V": 7.22, "PBE0-D3(BJ)": 7.55, "r²SCAN-D4": 8.43, "B2GP-PLYP-D3(BJ)": 9.26, "CCSD(T)": 7.91}], "agreement": {"margin": 0.05, "all methods": {"on_each_member's_sign": {"agree": 4, "disagree": 0}, "on_each_pair's_order": {"agree": 4, "disagree": 1, "too_close_to_tell": 1}}, "PBE0-D3(BJ) against ωB97M-V": {"on_each_member's_sign": {"agree": 4, "disagree": 0}, "on_each_pair's_order": {"agree": 4, "disagree": 0, "too_close_to_tell": 2}, "mean_difference": 0.407, "mean_absolute_difference_as_percent_of_the_mean_size": 5.7, "mean_absolute_difference_in_changes_between_members_as_percent_of_their_mean_size": 112.2}, "r²SCAN-D4 against ωB97M-V": {"on_each_member's_sign": {"agree": 4, "disagree": 0}, "on_each_pair's_order": {"agree": 5, "disagree": 0, "too_close_to_tell": 1}, "mean_difference": 0.805, "mean_absolute_difference_as_percent_of_the_mean_size": 11.3, "mean_absolute_difference_in_changes_between_members_as_percent_of_their_mean_size": 302.7}, "B2GP-PLYP-D3(BJ) against ωB97M-V": {"on_each_member's_sign": {"agree": 4, "disagree": 0}, "on_each_pair's_order": {"agree": 5, "disagree": 0, "too_close_to_tell": 1}, "mean_difference": 1.02, "mean_absolute_difference_as_percent_of_the_mean_size": 14.4, "mean_absolute_difference_in_changes_between_members_as_percent_of_their_mean_size": 568.9}, "CCSD(T) against ωB97M-V": {"on_each_member's_sign": {"agree": 4, "disagree": 0}, "on_each_pair's_order": {"agree": 5, "disagree": 0, "too_close_to_tell": 1}, "mean_difference": 0.475, "mean_absolute_difference_as_percent_of_the_mean_size": 6.7, "mean_absolute_difference_in_changes_between_members_as_percent_of_their_mean_size": 118.9}}}, {"quantity": "the adiabatic electron affinity, in eV", "methods_and_checks": ["Single points in PySCF, in a triple-zeta basis with diffuse functions (quadruple zeta for CCSD(T)), on ωB97X-D3(BJ) structures, with a shared spin–orbit shift and, unless the value is vertical, zero-point energy. A member may never have been made. Each ion has the lowest form that any start reached. Other isomers weren't searched for, and may lie lower. The check that follows covers only the members that are marked as within it. On 36 measured adiabatic electron affinities of transition metals' compounds (mostly oxides and carbonyls, with only two halides), ωB97M-V is off by a mean of 0.20 eV (9.8%), which passes the limit of 12% that was set beforehand, as do its trends."], "members": [{"member": "Mo(CO)2(N2)", "ωB97M-V": 0.96, "PBE0-D3(BJ)": 1.21, "r²SCAN-D4": 1.33, "B2GP-PLYP-D3(BJ)": 1.27, "CCSD(T)": 1.28}, {"member": "W(CO)2(N2)", "ωB97M-V": 1.57, "PBE0-D3(BJ)": 1.78, "r²SCAN-D4": 1.89, "B2GP-PLYP-D3(BJ)": 1.79, "CCSD(T)": 1.82}, {"member": "Ru(CO)2(N2)", "ωB97M-V": 1.27, "PBE0-D3(BJ)": 1.58, "r²SCAN-D4": 1.81, "B2GP-PLYP-D3(BJ)": 1.68, "CCSD(T)": 1.49}, {"member": "Ni(CO)2(N2)", "note": "The double hybrid lies 1.06 eV outside the other functionals' range for this value. Either side may be wrong, as where one determinant describes a species badly. In the reference determinant of B2GP-PLYP-D3(BJ), Ni(CO)2(N2)⁻ is a mixture of spins (⟨S²⟩ is 1.28, against 0.75 for a pure doublet), which makes B2GP-PLYP-D3(BJ) less sure.", "ωB97M-V": 0.58, "PBE0-D3(BJ)": 0.96, "r²SCAN-D4": 1.27, "B2GP-PLYP-D3(BJ)": -0.49, "CCSD(T)": 0.75}], "agreement": {"margin": 0.05, "all methods": {"on_each_member's_sign": {"agree": 3, "disagree": 1}, "on_each_pair's_order": {"agree": 6, "disagree": 0}}, "PBE0-D3(BJ) against ωB97M-V": {"on_each_member's_sign": {"agree": 4, "disagree": 0}, "on_each_pair's_order": {"agree": 6, "disagree": 0}, "mean_difference": 0.287, "mean_absolute_difference_as_percent_of_the_mean_size": 26.3, "mean_absolute_difference_in_changes_between_members_as_percent_of_their_mean_size": 17.4}, "r²SCAN-D4 against ωB97M-V": {"on_each_member's_sign": {"agree": 4, "disagree": 0}, "on_each_pair's_order": {"agree": 6, "disagree": 0}, "mean_difference": 0.48, "mean_absolute_difference_as_percent_of_the_mean_size": 43.8, "mean_absolute_difference_in_changes_between_members_as_percent_of_their_mean_size": 39.0}, "B2GP-PLYP-D3(BJ) against ωB97M-V": {"on_each_member's_sign": {"agree": 3, "disagree": 1}, "on_each_pair's_order": {"agree": 6, "disagree": 0}, "mean_difference": -0.0325, "mean_absolute_difference_as_percent_of_the_mean_size": 45.9, "mean_absolute_difference_in_changes_between_members_as_percent_of_their_mean_size": 138.1}, "CCSD(T) against ωB97M-V": {"on_each_member's_sign": {"agree": 4, "disagree": 0}, "on_each_pair's_order": {"agree": 6, "disagree": 0}, "mean_difference": 0.24, "mean_absolute_difference_as_percent_of_the_mean_size": 21.9, "mean_absolute_difference_in_changes_between_members_as_percent_of_their_mean_size": 14.6}}}, {"quantity": "the peak of the total cross section for ionisation by electrons, in Å²", "methods_and_checks": ["The binary-encounter-Bethe (BEB) model, on PySCF's Hartree–Fock orbitals with its threshold moved to DFT's ionisation energy, or on G₀W₀'s levels from ωB97X-D3(BJ). Both have core potentials beyond Ne. On 1 measured peak cross section of a transition metal's compound, BEB on Hartree–Fock's levels is off by 0.30 Å² (2.0%), but that is too few to judge."], "members": [{"member": "Mo(CO)2(N2)", "BEB on Hartree–Fock's levels": 14.5, "BEB on G₀W₀'s levels": 16.6}, {"member": "W(CO)2(N2)", "BEB on Hartree–Fock's levels": 14.9, "BEB on G₀W₀'s levels": 17.0}, {"member": "Ru(CO)2(N2)", "BEB on Hartree–Fock's levels": 14.0, "BEB on G₀W₀'s levels": 16.3}, {"member": "Ni(CO)2(N2)", "BEB on Hartree–Fock's levels": 11.0, "BEB on G₀W₀'s levels": 13.4}], "agreement": {"BEB on G₀W₀'s levels against BEB on Hartree–Fock's levels": {"on_each_member's_sign": {"agree": 4, "disagree": 0}, "on_each_pair's_order": {"agree": 6, "disagree": 0}, "mean_difference": 2.23, "mean_absolute_difference_as_percent_of_the_mean_size": 16.4, "mean_absolute_difference_in_changes_between_members_as_percent_of_their_mean_size": 9.0}}}, {"quantity": "the mean static electronic polarisability, in Å³", "methods_and_checks": ["ωB97M-V without its VV10 term, in PySCF, with all electrons in x2c-TZVPPall and diffuse functions. The polarisability is the electronic part alone, from the dipole in small static fields. The check that follows covers only the members that are marked as within it. On 16 measured polarisabilities (of hydrides, halides, three metallocenes and OsO4), ωB97M-V is off by a mean of 0.31 Å³ (3.6%), which passes the limit of 6% that was set beforehand, as do its trends."], "members": [{"member": "Mo(CO)2(N2)", "ωB97M-V": 13.5}, {"member": "W(CO)2(N2)", "ωB97M-V": 14.4}, {"member": "Ru(CO)2(N2)", "ωB97M-V": 13.4}, {"member": "Ni(CO)2(N2)", "ωB97M-V": 11.2}]}]}